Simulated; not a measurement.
{"formula": "Sc5Ni2Ag", "space_group": "I4/mcm", "property": "orbital make-up of the electronic states", "method": {"name": "r²SCAN, with Löwdin's projections of the states", "program": "our DFT code", "known_error": "In our tests on 61 crystals, our DFT code and VASP agreed within 0.05 eV on a centre and 1 point on a share nine times in ten, but another choice of orbitals often changes a share by 10 to 60% of itself, and typically moves a centre by 0.1 eV, or by 0.3 for an early metal's d and 0.7 for a metal's p."}, "notes": ["Our DFT code projects the states on free atoms' orbitals, made orthogonal by Löwdin's method, and our own script averages over energy, so counts and shares are approximate.", "A shell's centre is the mean energy of the middle 80% of its filled states, over all its element's atoms, and its marks are the means around their 10% and 90% points. Its count includes its share of the bonds, so a formally empty shell has one too.", "Energies are from the Fermi level, and states are counted down to −12 eV, or −17 for Sc 3d. A shell may have gaps between its marks, so its centre is a mean and needn't be a level. Weight in a distant band can pull a mark far out, and the centre too.", "Densities of states are of both spins, and are converged to about 5%, except beside narrow peaks and in dips. Those at the Fermi level are averaged over about 0.1 eV, so beside a steep edge they take in its tail.", "The rest of the states lies in shells that aren't named, such as most elements' outer s, or in no orbital, as between the atoms. Most metals' empty p shells aren't projected on, so their neighbours' counts and shares take in part of that weight.", "The d shell of Sc is wide enough to take in part of the neighbours' states, so its weight in the filled states and at the Fermi level can be too high."], "caution": "The crystal's structure or ground state is in some doubt; see the notes after the results.", "values": {"filled_shells": {"Sc 3d": {"electrons_per_atom": 1.9, "centre_eV": -1.58, "lower_mark_eV": -3.7, "upper_mark_eV": -0.2}, "Ni 3d": {"electrons_per_atom": 8.9, "centre_eV": -2.3, "lower_mark_eV": -2.9, "upper_mark_eV": -1.6}, "Ag 4d": {"electrons_per_atom": 9.7, "centre_eV": -5.44, "lower_mark_eV": -5.6, "upper_mark_eV": -5.2}}, "states_at_the_fermi_level_per_eV_per_atom": 0.85, "mean_states_per_eV_per_atom_in_ranges_from_the_fermi_level": {"−1.5 to 0 eV": 0.68, "−0.3 to 0 eV": 0.91, "0 to 0.3 eV": 1.25, "0 to 1.5 eV": 1.33}, "shares_at_the_fermi_level_percent": {"Sc 3d": 73, "Ni 3d": 8, "Ag 4d": 1, "the rest": 19}, "states_at_the_fermi_level_per_eV_per_atom_of_its_element": {"Sc 3d": 0.99, "Ni 3d": 0.26, "Ag 4d": 0.044}}, "structure": {"cell": {"a": 7.196, "c": 11.977}, "sites": [["Sc", "4c", 0, 0, 0], ["Sc", "16l", 0.1592, 0.6592, 0.1367], ["Ni", "8h", 0.3697, 0.8697, 0], ["Ag", "4a", 0, 0, 0.25]], "relaxed_in": "r²SCAN", "starting_structure": "a calculated one from the Alexandria database"}, "ground_state": {"method": "r²SCAN", "program": "our DFT code", "energy_above_hull_meV_per_atom": 28, "magnetic_order": "ferromagnetic", "kind_of_order_is_decided_in_this_method": false}, "notes_on_the_results": {"notes": ["Within 1.5 eV of the Fermi level the density of states, per eV and atom and averaged over about 0.1 eV, is highest (1.96) at +1.05 eV. Within 1.5 eV of the Fermi level it is lowest (0.44) at −0.95 eV.", "The remaining notes are on the crystal's structure and ground state.", "The magnetic order is undecided, since a rougher run with opposed spins, which are slight within the atomic spheres, ended near or below parallel spins and wasn't followed up. DFT often gives a metal weak moments that the real one lacks, so this one's may not be real."]}, "run_times": {"this_property": ["Our DFT code, r²SCAN single point with density of states (16 atoms, 6×6×6 k-mesh, 11×11×11 k-mesh for the density of states, spin-polarised): 3.4 min on 16 vCPUs (Intel Xeon)."]}}